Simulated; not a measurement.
{"material": "β-AlGaO₃/β-Al₀.₇₅Ga₁.₂₅O₃ on β-Ga₂O₃(001)", "family": "junctions of β-Ga₂O₃'s alloys", "design": {"substrate": "beta-Ga2O3", "face": "001", "first": "beta-AlGaO3", "second": "beta-Al0.75Ga1.25O3"}, "junction": "β-AlGaO₃/β-Al₀.₇₅Ga₁.₂₅O₃ on β-Ga₂O₃(001)", "structure": "β-gallia", "substrate": "β-Ga₂O₃", "face": "(001)", "method": {"program": "dft", "version": "0.2.0 for most permittivities and relaxations of superlattices", "settings": "PAW at 520 eV. Each layer is relaxed in r²SCAN as a strained bulk crystal. Its band edges are those of a dielectric-dependent hybrid, which is PBE0 with its share of exact exchange set once to the inverse of the layer's electronic permittivity in r²SCAN. r²SCAN adds the shifts from a finer k-mesh and from spin–orbit coupling. The potentials at the atoms of an r²SCAN superlattice line up the two layers, whose middles are held while the interfaces relax, and the barriers are the mean of its two interfaces'."}, "check_against_measurements": {"summary": "The barrier for electrons was compared with 10 measured junctions of β-(Al,Ga)₂O₃ on β-Ga₂O₃ (Bhuiyan et al., 2020, 2021 and 2023; Wakabayashi et al., 2018), each a valence offset from photoemission plus measured gaps, with up to 52% Al, which was rounded to eighths. Its mean error was 0.07 eV in a value and 0.12 eV in a change between two junctions, but nine of the ten come from one laboratory and are uncertain by 0.15 to 0.2 eV, and four are on (100), which isn't offered here since its calculated value depends by up to 0.2 eV on where the alloy's cell is cut. The barrier for holes, on which the type of alignment rests, failed its check, and the face's effect, alloys with In or more Al, other substrates and the gaps are unchecked.", "properties": {"barrier for electrons": {"bar": "met", "least_change_taken_as_resolved": "0.2 eV"}}, "failed": {"barrier for holes": "an error in a change of 0.133 eV, against a bar of 0.06 and 0.125 for predicting no change"}}, "warnings": "An alloy is one small ordered cell, the interfaces are undoped, and the atoms don't vibrate. Whether a layer could be grown, or would relax its strain, separate or take another structure, is untested.", "definitions": "The barrier for electrons is the second layer's conduction edge less the first's, and that for holes is the first's valence edge less the second's. Of the four methods, the last is the result, and the only one that the check against measurements speaks of. The substrate only sets the lattice in the plane. Strain is positive under tension, against a lattice that in an alloy is interpolated linearly between calculated ones.", "barriers_from_the_first_layer_into_the_second_eV": {"r²SCAN": {"electrons": -0.238, "holes": 0.001}, "HSE06": {"electrons": -0.225, "holes": -0.007}, "dielectric-dependent hybrid": {"electrons": -0.261, "holes": -0.069}, "that hybrid with spin–orbit coupling": {"electrons": -0.261, "holes": -0.069}}, "calculated_alignment": "between straddling and staggered, as one barrier is under 0.1 eV", "layers": [{"material": "β-AlGaO₃", "is_an_ordered_model_of_an_alloy": true, "strains_along_the_cell_vectors_in_the_plane_percent": [1.85, 2.19], "principal_strains_in_the_plane_percent": [1.85, 2.19], "strain_along_the_growth_percent": -1.2, "mean_bonds_A": {"Al–O": 1.953, "Ga–O in tetrahedra": 1.854}, "electronic_permittivity_r2scan": 3.37, "share_of_exact_exchange": 0.297, "orbitals_of_the_edges_r2scan": {"valence": {"O 2p": 0.987, "Ga 3d": 0.01}, "conduction": {"O 2s": 0.306, "O 2p": 0.055, "Al 3s": 0.208, "Ga 4s": 0.427}}, "gap_eV": {"r²SCAN": 3.703, "HSE06": 4.825, "dielectric-dependent hybrid": 6.044, "that hybrid with spin–orbit coupling": 6.044}, "structure_before_relaxing_A": {"symbols": ["O", "O", "O", "O", "O", "O", "O", "O", "O", "O", "O", "O", "Al", "Al", "Al", "Al", "Ga", "Ga", "Ga", "Ga"], "cell": [[12.254, 0.0, 0.0], [0.0, 3.039, 0.0], [-1.359069, 0.0, 5.479847]], "positions": [[1.872412, 0.0, 0.602783], [7.999412, 1.5195, 0.602783], [5.728703, 0.0, 1.408321], [11.855703, 1.5195, 1.408321], [9.540145, 0.0, 2.394693], [3.413145, 1.5195, 2.394693], [1.354786, 0.0, 3.085154], [7.481786, 1.5195, 3.085154], [5.166228, 0.0, 4.071526], [-0.960772, 1.5195, 4.071526], [9.022519, 0.0, 4.877064], [2.895519, 1.5195, 4.877064], [7.660892, 0.0, 1.720672], [1.533892, 1.5195, 1.720672], [3.234039, 0.0, 3.759175], [9.361039, 1.5195, 3.759175], [10.872531, 0.0, 1.123369], [4.745531, 1.5195, 1.123369], [0.0224, 0.0, 4.356478], [6.1494, 1.5195, 4.356478]]}, "structure_after_relaxing_A": {"symbols": ["O", "O", "O", "O", "O", "O", "O", "O", "O", "O", "O", "O", "Al", "Al", "Al", "Al", "Ga", "Ga", "Ga", "Ga"], "cell": [[12.254, 0.0, 0.0], [0.0, 3.039, 0.0], [-1.439284, 0.0, 5.479322]], "positions": [[1.796307, -0.0, 0.633096], [7.923307, 1.5195, 0.633096], [5.776248, -0.0, 1.439448], [11.903248, 1.5195, 1.439448], [9.463234, 0.0, 2.381078], [3.336234, 1.5195, 2.381078], [1.351483, -0.0, 3.098244], [7.478483, 1.5195, 3.098244], [5.038468, -0.0, 4.039874], [-1.088532, 1.5195, 4.039874], [9.01841, 0.0, 4.846226], [2.89141, 1.5195, 4.846226], [7.634538, -0.0, 1.730602], [1.507538, 1.5195, 1.730602], [3.180178, 0.0, 3.74872], [9.307178, 1.5195, 3.74872], [10.885902, -0.0, 1.147825], [4.758902, 1.5195, 1.147825], [-0.071186, 0.0, 4.331497], [6.055814, 1.5195, 4.331497]]}}, {"material": "β-Al₀.₇₅Ga₁.₂₅O₃", "is_an_ordered_model_of_an_alloy": true, "strains_along_the_cell_vectors_in_the_plane_percent": [1.39, 1.6], "principal_strains_in_the_plane_percent": [1.39, 1.6], "strain_along_the_growth_percent": -0.91, "mean_bonds_A": {"Al–O": 1.951, "Ga–O": 2.001, "Ga–O in tetrahedra": 1.852}, "electronic_permittivity_r2scan": 3.47, "share_of_exact_exchange": 0.288, "orbitals_of_the_edges_r2scan": {"valence": {"O 2p": 0.985, "Ga 3d": 0.01}, "conduction": {"O 2s": 0.305, "O 2p": 0.051, "Al 3s": 0.136, "Ga 4s": 0.499, "Ga 4p": 0.007}}, "gap_eV": {"r²SCAN": 3.466, "HSE06": 4.593, "dielectric-dependent hybrid": 5.713, "that hybrid with spin–orbit coupling": 5.714}, "structure_before_relaxing_A": {"symbols": ["O", "O", "O", "O", "O", "O", "O", "O", "O", "O", "O", "O", "Al", "Al", "Al", "Ga", "Ga", "Ga", "Ga", "Ga"], "cell": [[12.254, 0.0, 0.0], [0.0, 3.039, 0.0], [-1.366191, 0.0, 5.520521]], "positions": [[1.871629, 0.0, 0.607257], [7.998629, 1.5195, 0.607257], [5.726873, 0.0, 1.418774], [11.853873, 1.5195, 1.418774], [9.537033, 0.0, 2.412468], [3.410033, 1.5195, 2.412468], [1.350777, 0.0, 3.108053], [7.477777, 1.5195, 3.108053], [5.160936, 0.0, 4.101747], [-0.966064, 1.5195, 4.101747], [9.01618, 0.0, 4.913264], [2.88918, 1.5195, 4.913264], [7.658656, 0.0, 1.733444], [1.531656, 1.5195, 1.733444], [3.229153, 0.0, 3.787077], [9.356153, 1.5195, 3.787077], [10.871071, 0.0, 1.131707], [4.744071, 1.5195, 1.131707], [0.016738, 0.0, 4.388814], [6.143738, 1.5195, 4.388814]]}, "structure_after_relaxing_A": {"symbols": ["O", "O", "O", "O", "O", "O", "O", "O", "O", "O", "O", "O", "Al", "Al", "Al", "Ga", "Ga", "Ga", "Ga", "Ga"], "cell": [[12.254, 0.0, 0.0], [0.0, 3.039, 0.0], [-1.423292, 0.0, 5.519195]], "positions": [[1.825313, -0.0, 0.659228], [7.900598, 1.5195, 0.622212], [5.755457, 0.0, 1.426624], [11.926111, 1.5195, 1.457805], [9.458773, -0.0, 2.363012], [3.350921, 1.5195, 2.402538], [1.378149, 0.0, 3.118482], [7.427922, 1.5195, 3.07997], [5.038963, -0.0, 4.065921], [-1.004961, 1.5195, 4.092087], [8.993868, 0.0, 4.934544], [2.890735, 1.5195, 4.872104], [7.610368, -0.0, 1.720552], [1.530767, 1.5195, 1.757327], [3.196679, 0.0, 3.770167], [9.319588, 1.5195, 3.781582], [10.911313, 0.0, 1.178466], [4.745164, 1.5195, 1.137482], [-0.000288, 0.0, 4.392898], [6.051638, 1.5195, 4.358943]]}}], "superlattice": {"thicknesses_A": {"β-Al₀.₇₅Ga₁.₂₅O₃": 13.8, "β-AlGaO₃": 13.7}, "atoms_held": [1, 4, 7, 10, 13, 16, 19, 21, 23, 25, 26, 28, 31, 34, 37, 39, 41, 44, 46, 48, 51, 53, 54, 56, 58, 60, 63, 66, 69, 72, 75, 78, 80, 82, 85, 88, 91, 93, 95, 98], "structure_before_relaxing_A": {"symbols": ["O", "O", "O", "O", "O", "O", "O", "O", "O", "O", "O", "O", "O", "O", "O", "O", "O", "O", "O", "O", "O", "O", "O", "O", "O", "O", "O", "O", "O", "O", "Al", "Al", "Al", "Al", "Al", "Al", "Al", "Al", "Ga", "Ga", "Ga", "Ga", "Ga", "Ga", "Ga", "Ga", "Ga", "Ga", "Ga", "Ga", "O", "O", "O", "O", "O", "O", "O", "O", "O", "O", "O", "O", "O", "O", "O", "O", "O", "O", "O", "O", "O", "O", "O", "O", "O", "O", "O", "O", "O", "O", "Al", "Al", "Al", "Al", "Al", "Al", "Al", "Al", "Al", "Al", "Ga", "Ga", "Ga", "Ga", "Ga", "Ga", "Ga", "Ga", "Ga", "Ga"], "cell": [[12.254, 0.0, 0.0], [0.0, 3.039, 0.0], [5.09756, 0.0, 27.496292]], "positions": [[1.825313, 0.0, 0.659228], [12.656021, 0.0, 6.178423], [11.232729, 0.0, 11.697618], [7.900598, 1.5195, 0.622212], [6.477306, 1.5195, 6.141407], [5.054014, 1.5195, 11.660602], [5.755457, 0.0, 1.426624], [4.332165, 0.0, 6.945819], [2.908873, 0.0, 12.465014], [11.926111, 1.5195, 1.457805], [10.502819, 1.5195, 6.977], [9.079527, 1.5195, 12.496195], [9.458773, 0.0, 2.363012], [8.035481, 0.0, 7.882207], [6.612189, 0.0, 13.401402], [3.350921, 1.5195, 2.402538], [1.927629, 1.5195, 7.921733], [12.758337, 1.5195, 13.440928], [1.378149, 0.0, 3.118482], [12.208857, 0.0, 8.637677], [7.427922, 1.5195, 3.07997], [6.00463, 1.5195, 8.599165], [5.038963, 0.0, 4.065921], [3.615671, 0.0, 9.585116], [11.249039, 1.5195, 4.092087], [9.825747, 1.5195, 9.611282], [8.993868, 0.0, 4.934544], [7.570576, 0.0, 10.453739], [2.890735, 1.5195, 4.872104], [13.721443, 1.5195, 10.391299], [7.610368, 0.0, 1.720552], [6.187076, 0.0, 7.239747], [4.763784, 0.0, 12.758942], [1.530767, 1.5195, 1.757327], [12.361475, 1.5195, 7.276522], [10.938183, 1.5195, 12.795717], [3.196679, 0.0, 3.770167], [1.773387, 0.0, 9.289362], [9.319588, 1.5195, 3.781582], [7.896296, 1.5195, 9.300777], [10.911313, 0.0, 1.178466], [9.488021, 0.0, 6.697661], [8.064729, 0.0, 12.216856], [4.745164, 1.5195, 1.137482], [3.321872, 1.5195, 6.656677], [14.15258, 1.5195, 12.175872], [12.253712, 0.0, 4.392898], [10.83042, 0.0, 9.912093], [6.051638, 1.5195, 4.358943], [4.628346, 1.5195, 9.878138], [9.772435, 0.0, 17.170744], [8.333151, 0.0, 22.650066], [3.645435, 1.5195, 17.170744], [14.460151, 1.5195, 22.650066], [13.752376, 0.0, 17.977096], [12.313092, 0.0, 23.456418], [7.625376, 1.5195, 17.977096], [6.186092, 1.5195, 23.456418], [5.185362, 0.0, 18.918726], [16.000078, 0.0, 24.398048], [11.312362, 1.5195, 18.918726], [9.873078, 1.5195, 24.398048], [10.766895, 0.0, 14.15657], [9.327611, 0.0, 19.635892], [7.888327, 0.0, 25.115214], [4.639895, 1.5195, 14.15657], [15.454611, 1.5195, 19.635892], [14.015327, 1.5195, 25.115214], [14.45388, 0.0, 15.0982], [13.014596, 0.0, 20.577523], [11.575312, 0.0, 26.056845], [8.32688, 1.5195, 15.0982], [6.887596, 1.5195, 20.577523], [5.448312, 1.5195, 26.056845], [6.179822, 0.0, 15.904553], [4.740538, 0.0, 21.383875], [15.555254, 0.0, 26.863196], [12.306822, 1.5195, 15.904553], [10.867538, 1.5195, 21.383875], [9.428254, 1.5195, 26.863196], [15.610666, 0.0, 18.26825], [14.171382, 0.0, 23.747572], [9.483666, 1.5195, 18.26825], [8.044382, 1.5195, 23.747572], [12.59559, 0.0, 14.807046], [11.156306, 0.0, 20.286368], [9.717022, 0.0, 25.76569], [6.46859, 1.5195, 14.807046], [5.029306, 1.5195, 20.286368], [15.844022, 1.5195, 25.76569], [6.60803, 0.0, 17.685474], [5.168746, 0.0, 23.164795], [12.73503, 1.5195, 17.685474], [11.295746, 1.5195, 23.164795], [9.344226, 0.0, 15.389823], [7.904942, 0.0, 20.869146], [6.465658, 0.0, 26.348468], [3.217226, 1.5195, 15.389823], [14.031942, 1.5195, 20.869146], [12.592658, 1.5195, 26.348468]]}, "structure_after_relaxing_A": {"symbols": ["O", "O", "O", "O", "O", "O", "O", "O", "O", "O", "O", "O", "O", "O", "O", "O", "O", "O", "O", "O", "O", "O", "O", "O", "O", "O", "O", "O", "O", "O", "Al", "Al", "Al", "Al", "Al", "Al", "Al", "Al", "Ga", "Ga", "Ga", "Ga", "Ga", "Ga", "Ga", "Ga", "Ga", "Ga", "Ga", "Ga", "O", "O", "O", "O", "O", "O", "O", "O", "O", "O", "O", "O", "O", "O", "O", "O", "O", "O", "O", "O", "O", "O", "O", "O", "O", "O", "O", "O", "O", "O", "Al", "Al", "Al", "Al", "Al", "Al", "Al", "Al", "Al", "Al", "Ga", "Ga", "Ga", "Ga", "Ga", "Ga", "Ga", "Ga", "Ga", "Ga"], "cell": [[12.254, 0.0, 0.0], [0.0, 3.039, 0.0], [5.09756, 0.0, 27.496292]], "positions": [[1.801606, -0.0, 0.647682], [12.656021, 0.0, 6.178423], [11.228658, -0.0, 11.696574], [7.913621, 1.5195, 0.632422], [6.477306, 1.5195, 6.141407], [5.063985, 1.5195, 11.665212], [5.762753, -0.0, 1.435061], [4.332165, 0.0, 6.945819], [2.924341, -0.0, 12.475861], [11.911774, 1.5195, 1.457192], [10.502819, 1.5195, 6.977], [9.072499, 1.5195, 12.488667], [9.462605, 0.0, 2.359642], [8.035481, 0.0, 7.882207], [6.616791, -0.0, 13.431838], [3.3445, 1.5195, 2.398562], [1.927629, 1.5195, 7.921733], [12.754967, 1.5195, 13.436764], [1.374309, 0.0, 3.115466], [12.208857, 0.0, 8.637677], [7.431167, 1.5195, 3.084923], [6.00463, 1.5195, 8.599165], [5.037311, -0.0, 4.065453], [3.615671, 0.0, 9.585116], [11.249114, 1.5195, 4.098813], [9.825747, 1.5195, 9.611282], [8.993868, 0.0, 4.934544], [7.564733, -0.0, 10.454894], [2.890735, 1.5195, 4.872104], [13.727097, 1.5195, 10.396189], [7.616201, -0.0, 1.729271], [6.187076, 0.0, 7.239747], [4.785477, 0.0, 12.766009], [1.517347, 1.5195, 1.749413], [12.361475, 1.5195, 7.276522], [10.930492, 1.5195, 12.791235], [3.192344, 0.0, 3.76674], [1.773387, 0.0, 9.289362], [9.325529, 1.5195, 3.779909], [7.896296, 1.5195, 9.300777], [10.901601, 0.0, 1.150004], [9.488021, 0.0, 6.697661], [8.051406, -0.0, 12.220701], [4.750836, 1.5195, 1.148984], [3.321872, 1.5195, 6.656677], [14.161629, 1.5195, 12.180311], [12.253712, 0.0, 4.392898], [10.829278, 0.0, 9.91066], [6.051638, 1.5195, 4.358943], [4.629962, 1.5195, 9.880164], [9.770072, 0.0, 17.168414], [8.333151, 0.0, 22.650066], [3.645926, 1.5195, 17.167767], [14.460151, 1.5195, 22.650066], [13.752376, 0.0, 17.977096], [12.313851, 0.0, 23.455689], [7.625376, 1.5195, 17.977096], [6.185752, 1.5195, 23.456113], [5.185362, 0.0, 18.918726], [16.00315, -0.0, 24.399872], [11.312362, 1.5195, 18.918726], [9.872378, 1.5195, 24.397325], [10.766819, 0.0, 14.155911], [9.327611, 0.0, 19.635892], [7.887582, -0.0, 25.116001], [4.634826, 1.5195, 14.142084], [15.454611, 1.5195, 19.635892], [14.018077, 1.5195, 25.117906], [14.457651, 0.0, 15.092493], [13.014596, 0.0, 20.577523], [11.573114, 0.0, 26.054133], [8.323029, 1.5195, 15.088759], [6.887596, 1.5195, 20.577523], [5.456494, 1.5195, 26.065331], [6.176367, 0.0, 15.901155], [4.740538, 0.0, 21.383875], [15.567251, 0.0, 26.865981], [12.310943, 1.5195, 15.902203], [10.867538, 1.5195, 21.383875], [9.421895, 1.5195, 26.86236], [15.610666, 0.0, 18.26825], [14.17246, -0.0, 23.750321], [9.483666, 1.5195, 18.26825], [8.043439, 1.5195, 23.748932], [12.601643, 0.0, 14.804762], [11.156306, 0.0, 20.286368], [9.715994, -0.0, 25.76644], [6.459369, 1.5195, 14.801613], [5.029306, 1.5195, 20.286368], [15.850499, 1.5195, 25.768832], [6.60668, 0.0, 17.684373], [5.168746, 0.0, 23.164795], [12.735352, 1.5195, 17.685098], [11.295746, 1.5195, 23.164795], [9.341969, 0.0, 15.388209], [7.904942, 0.0, 20.869146], [6.473704, -0.0, 26.360142], [3.219172, 1.5195, 15.385111], [14.031942, 1.5195, 20.869146], [12.590451, 1.5195, 26.347821]]}}, "run_times": ["r²SCAN relaxation of a strained layer in the DFT code (20 atoms): 17 s on 16 vCPUs (AMD EPYC).", "r²SCAN bands and permittivity of a strained layer in the DFT code (20 atoms): 202 s on 16 vCPUs (AMD EPYC).", "r²SCAN, HSE06, dielectric-dependent hybrid and spin–orbit levels of a strained layer in the DFT code (20 atoms): 48 s on 16 vCPUs (AMD EPYC).", "r²SCAN relaxation of a strained layer in the DFT code (20 atoms): 44 s on 16 vCPUs (AMD EPYC).", "r²SCAN bands and permittivity of a strained layer in the DFT code (20 atoms): 68 s on 16 vCPUs (AMD EPYC).", "r²SCAN, HSE06, dielectric-dependent hybrid and spin–orbit levels of a strained layer in the DFT code (20 atoms): 65 s on 16 vCPUs (AMD EPYC).", "r²SCAN relaxation of the superlattice (100 atoms): 105 s on 16 vCPUs (Intel Xeon)."]}